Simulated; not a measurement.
{"formula": "AgAl2Te3I", "space_group": "Cm", "property": "relaxed structure and formation energy", "method": {"name": "r²SCAN+rVV10", "program": "our DFT code"}, "notes": ["A learned potential took the relaxation's first steps, and DFT finished it. No distortion of lower symmetry was looked for, except any that an order of spins or orbitals brings, so the crystal may be unstable against one.", "The values with spin–orbit coupling rest on a further run, with no atom moved. All the others leave it out. In our tests on six compounds, our DFT code and VASP differed by 0.01 eV per atom on average in the coupling's effect on the formation energy.", "The hull is built from a list of measured and predicted phases of these elements, in the same method. Most of those were relaxed by a learned potential and then loosely by DFT, which in a few left the potential's cell as it was.", "In our tests the cohesive energies of 22 transition metals missed by 0.4 eV per atom on average, and a compound carries its elements' errors in proportion.", "A label such as Al1 counts that element's sites, in the structure's order.", "Our list of phases has no other structure of this formula, so none was compared.", "r²SCAN+rVV10 puts Cu's and Ag's filled d levels too high, so such a compound's gap is typically 0.6 to 1.1 eV too narrow, and can close."], "structure": {"cell": {"a": 14.159, "b": 4.21, "c": 7.809, "beta": 99.29}, "sites": [["Ag", "2a", 0, 0, 0], ["Al", "2a", 0.2477, 0, 0.7197], ["Al", "2a", 0.495, 0, 0.4821], ["Te", "2a", 0.4338, 0, 0.7803], ["Te", "2a", 0.6857, 0, 0.5231], ["Te", "2a", 0.9289, 0, 0.3031], ["I", "2a", 0.2035, 0, 0.0241]], "relaxed_in": "r²SCAN+rVV10", "before_relaxation": {"source": "a calculated one, made by putting other elements into a structure from the Materials Project or the Crystallography Open Database and relaxing it with the learned potential PET-OMat", "space_group": "Cm", "cell": {"a": 14.396, "b": 4.275, "c": 7.942, "beta": 98.6}, "sites": [["Ag", "2a", 0, 0, 0], ["Al", "2a", 0.2514, 0, 0.7247], ["Al", "2a", 0.5017, 0, 0.4894], ["Te", "2a", 0.4365, 0, 0.7843], ["Te", "2a", 0.6908, 0, 0.5318], ["Te", "2a", 0.938, 0, 0.3121], ["I", "2a", 0.2042, 0, 0.0236]]}}, "values": {"formation_energy_eV_per_atom": -0.483, "energy_above_hull_meV_per_atom": 22, "cohesive_energy_eV_per_atom": 3.29, "band_gap_eV": 1.61, "gap_is_direct": true, "least_direct_gap_eV": 1.61, "density_g_per_cm3": 4.86, "volume_Å3_per_atom": 32.81, "magnetic_order": "none", "formation_energy_with_spin_orbit_eV_per_atom": -0.471, "band_gap_with_spin_orbit_eV": 1.58, "least_direct_gap_with_spin_orbit_eV": 1.58, "dimensions_of_bonding": 3, "is_polar": true, "nearest_neighbours_Å": {"Al–I": 2.55, "Al–Te": 2.6, "Ag–Te": 2.72}, "neighbours": {"Ag": "3 Te (1 at 2.72 and 2 at 2.78 Å) and 1 I at 2.86 Å [AgTe₃I tetrahedron, angles 98 to 117°]", "Al1": "1 I at 2.55 Å and 3 Te (1 at 2.60 and 2 at 2.67 Å) [AlITe₃ tetrahedron, angles 103 to 115°]", "Al2": "4 Te (1 at 2.61, 2 at 2.62 and 1 at 2.67 Å) [AlTe₄ tetrahedron]", "Te1": "2 Al at 2.60 and 2.61 Å and 2 Ag at 2.78 Å", "Te2": "3 Al at 2.67 Å", "Te3": "2 Al at 2.62 Å and 1 Ag at 2.72 Å", "I": "1 Al at 2.55 Å and 1 Ag at 2.86 Å (Al–I–Ag 110°)"}, "lowest_mixture_of_other_formulas": [{"formula": "AgAlTe2", "space_group": "I-42d", "share_of_atoms": 0.571, "formation_energy_eV_per_atom": -0.398, "structure_is_from": "the Materials Project"}, {"formula": "AlTeI", "space_group": "P2_1/c", "share_of_atoms": 0.429, "formation_energy_eV_per_atom": -0.648, "structure_is_by_analogy": true}], "energy_above_that_mixture_meV_per_atom": 22}, "notes_on_the_results": {"notes": ["Through its 3 Te and 1 I, Ag shares corners with 2 Ag (Ag–Te–Ag 98°) and 7 Al. Through its 3 Te and 1 I, Al1 shares corners with 3 Ag and 5 Al (Al–Te–Al 104 to 108°). Through its 4 Te, Al2 shares corners with 4 Ag and 5 Al (Al–Te–Al 107 to 108°).", "The formation energy is relative to fcc Ag, fcc Al, trigonal Te and solid I₂.", "No moments survive from a start with parallel spins.", "The band gap is direct, at the zone-boundary point k = (1, 0, 0). Here k is in the reciprocal axes of the conventional cell."], "on_the_method": {"known_error": "On compounds with a large volume per atom in our tests, it missed measured formation enthalpies by 0.06 eV per atom and volumes by 1.7% on average. Its competing phases and elements may have used any of our builds. Put on one zero, their energies agreed within 0.13 meV per atom in nine of ten, but about one magnetic run in fifty ended in another state."}}, "run_times": {"relaxation_and_ground_state": ["Our DFT code, r²SCAN+rVV10 single point, 3 runs (7 atoms): from 9 s (30 k-points) to 29 s (200 k-points) on 4 vCPUs (Intel Xeon), summing to 62 s.", "Our DFT code, r²SCAN+rVV10 relaxation (7 atoms, 48 k-points, 6 steps): 30 s on 4 vCPUs (Intel Xeon).", "Our DFT code, r²SCAN+rVV10 single point with band energies (7 atoms, 48 k-points, bands at 97 k-points): 15 s on 16 vCPUs (Intel Xeon).", "Our DFT code, r²SCAN+rVV10 single point with band energies, 2 runs (7 atoms, 48 k-points): 17 s (bands at 37 k-points) and 17 s (bands at 11 k-points) on 4 vCPUs (Intel Xeon).", "Our DFT code, r²SCAN+rVV10+SOC single point with band energies (7 atoms, 30 k-points, bands at 10 k-points): 11 s on 16 vCPUs (Intel Xeon).", "Together these used 15 vCPU-minutes."]}}